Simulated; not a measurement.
{"formula": "BaAgAsS4", "space_group": "I-4", "property": "point defect", "of": {"defect": "S vacancy"}, "method": {"name": "r²SCAN+rVV10 supercell at one k-point, searched from several starting structures in PBEsol, corrected for its size, and set against HSE06's band edges", "program": "VASP 6.6.1, with our DFT code for the band edges and the permittivity, and pydefect 0.10.1 for the correction", "known_error": "Seven anion vacancies' levels were 0.6 eV from measured ones on average; formation energies were 0.5 eV off for Schottky and Frenkel pairs, nearly all in halides, and a like calculation of neutral oxygen vacancies was 0.8 eV off."}, "notes": ["The remaining notes are on the crystal's structure and ground state.", "r²SCAN+rVV10 puts Cu's and Ag's filled d levels too high, so such a compound's gap is typically 0.6 to 1.1 eV too narrow, and can close."], "caution": "Some of these results are doubtful; see the notes after them.", "values": {"stable_charges": null, "transition_levels": null, "formation_energy_with_fermi_level_at_valence_band_top_eV": null, "formation_energy_with_fermi_level_in_mid_gap_eV": null}, "structure": {"cell": {"a": 7.256, "c": 7.755}, "sites": [["Ag", "2a", 0, 0, 0], ["Ba", "2b", 0, 0, 0.5], ["As", "2c", 0, 0.5, 0.25], ["S", "8g", 0.1526, 0.2802, 0.121]], "relaxed_in": "r²SCAN+rVV10", "starting_structure": "a calculated one from the Alexandria database"}, "ground_state": {"method": "r²SCAN+rVV10", "program": "our DFT code", "energy_above_hull_meV_per_atom": 133, "magnetic_order": "none"}, "notes_on_the_results": {"notes": ["By its imaginary polar vibration the perfect crystal would distort at 0 K, and these numbers are for the undistorted form.", "Charges from +2 to 0 were calculated, in a supercell of 56 atoms whose images lie 12.9 Å apart. There, at one mean-value k-point, away from Γ, VASP relaxed four defect structures with PBEsol, and then, with r²SCAN+rVV10, the best at each charge that the defect held. A relaxation stops, often at its first step in the second functional, once it is predicted to gain under 4 meV more in the first or 8 meV in the second, and that gain is counted. One that runs out of steps may have up to 50 meV left. The size correction (after Kumagai and Oba) uses a static permittivity taken as 13 to 28 by axis. In our DFT code's perturbation theory with r²SCAN a polar vibration is imaginary, at 27i cm⁻¹, so the crystal has no static permittivity of its own, and that vibration is taken as real and very soft.", "The band edges are HSE06's, by our DFT code, 2.6 eV apart. Aligned by the mean electrostatic potential, HSE06's valence-band top lies 0.41 eV below r²SCAN+rVV10's, and its conduction-band bottom 0.35 eV above r²SCAN+rVV10's, whose gap is 1.84 eV with the supercell's settings. Unless it is said below, a deep level stays put while those edges move, so its depth changes by that edge's shift.", "The defect's levels aren't settled, since at a charge of +2 and 0 the whole cell rearranged. Started from the same rearrangement, the perfect supercell falls by 1.48 eV in PBEsol, so at the search's rough settings the crystal itself isn't stable.", "These further numbers aren't settled. States at a charge of +2 and 0 aren't counted, since the whole cell rearranged. If they are counted, then by r²SCAN+rVV10's own states, at +2 and 0, the charge is 0 throughout the gap, and the uncounted state at a charge of +2 misses being stable by 0.79 eV. A carrier in a wide orbital is counted from its band edge there, and moves with it from r²SCAN to HSE06. The energy of so spread a hole depends on the cell. At its one k-point, the perfect crystal's highest filled level lies 0.07 eV below the valence-band top. A rearranged cell's energy may include the 1.48 eV that the perfect supercell gains too. The formation energy in mid-gap is then −1.60 eV, under the conditions of growth that favour the defect most."]}, "run_times": {"this_property": ["Our DFT code, r²SCAN single point, 2 runs (7 atoms): 9 s (4×4×4 k-mesh) and 11 s (192 k-points) on 4 vCPUs (AMD EPYC).", "Our DFT code, r²SCAN single point with band energies, 4 runs (7 atoms): from 10 s (4×4×4 k-mesh, bands at 13 k-points) to 16 s (4×4×4 k-mesh, bands at 42 k-points) on 4 vCPUs, summing to 48 s.", "Our DFT code, HSE06 single point with band energies (7 atoms, 4×4×4 k-mesh, bands at 3 k-points): 46 s on 16 vCPUs (Intel Xeon).", "Our DFT code, r²SCAN DFPT Γ-point phonons, permittivity and Born charges with their ground state (7 atoms, 72 k-points, further k-points of its own for the field's response): 49 s on 16 vCPUs (Intel Xeon).", "Our DFT code, r²SCAN DFPT Γ-point phonons with their ground state (7 atoms, 288 k-points): 42 s on 16 vCPUs (Intel Xeon).", "pydefect, finite-size charge corrections, 2 runs: 2 to 3 s each on 4 vCPUs (AMD EPYC).", "Its runs, timed or not, include those on the perfect crystal, and any on an element, but not those behind its hull of competing phases."]}}